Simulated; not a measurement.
{"formula": "Ca2Au3Zn4Al", "space_group": "P-4m2", "property": "Mössbauer parameters", "of": {"nucleus": "197Au"}, "method": {"name": "r²SCAN", "program": "dft", "known_error": "Those of linear gold(I) were 11 to 38% too small, and those of square-planar gold(III) up to 1.9 mm/s off, most of all where the measured one is near zero."}, "notes": ["Spin–orbit coupling is left out, which can move the gradients at and beside Au. In our tests it moved some heavy elements' by next to nothing, and Bi's in Bi₂Se₃ by over half.", "The line was fitted to shifts from −1.47 to +2.45 mm/s, so one outside that range may be further off."], "caution": "Some of these results are doubtful; see the notes after them.", "values": {"sites": {"Au1": {"isomer_shift_mm_per_s": null, "quadrupole_splitting_mm_per_s": -0.09, "Vzz_1e21_V_per_m2": -0.81, "asymmetry": 0, "Vzz_axis": "along c"}, "Au2": {"isomer_shift_mm_per_s": null, "quadrupole_splitting_mm_per_s": -1.66, "Vzz_1e21_V_per_m2": -15.6, "asymmetry": 0.07, "Vzz_axis": "along c (towards a neighbouring Zn)"}}}, "structure": {"cell": {"a": 4.123, "c": 11.479}, "sites": [["Ca", "2g", 0, 0.5, 0.2484], ["Au", "1a", 0, 0, 0], ["Au", "2g", 0, 0.5, 0.6403], ["Zn", "1c", 0.5, 0.5, 0.5], ["Zn", "1d", 0, 0, 0.5], ["Zn", "2g", 0, 0.5, 0.8611], ["Al", "1b", 0.5, 0.5, 0]], "relaxed_in": "r²SCAN", "starting_structure": "a calculated one from the Alexandria database"}, "ground_state": {"method": "r²SCAN", "program": "dft", "energy_above_hull_meV_per_atom": 42, "magnetic_order": "none"}, "notes_on_the_results": {"notes": ["The parameters are for atoms at rest. Velocities are for the γ ray of 77.3 keV. The splitting has the sign of eQVzz, for the ground level's tabulated quadrupole moment Q of +547 mb (Stone, IAEA, INDC(NDS)-0833, 2021). A site's number counts its element's sites in the structure's order.", "At Au1 the isomer shift comes out as +3.82 mm/s.", "At Au1, a coarser mesh of k-points changes the quadrupole splitting by 0.02 mm/s.", "At Au2 the isomer shift comes out as +5.56 mm/s.", "By Löwdin's projections in the DFT code, Au1's d orbitals hold 9.68 electrons, and dxy + dx²−y² − (dxz + dyz)/2 − dz² is −0.03, with z along the axis of Vzz; Au2's d orbitals hold 9.75 electrons, and dxy + dx²−y² − (dxz + dyz)/2 − dz² is +0.01, with z along the axis of Vzz. These counts move charge from anions to cations, so they compare only between sites with like neighbours, and to about 0.03 electron. A positive imbalance makes Vzz more positive, but uneven p orbitals, which aren't counted, often outweigh it.", "The isomer shift is against a source in Pt, from the density at the nucleus by a straight line that is fitted to the measured shifts of 12 sites. It misses those by nearly a fifth of their range, so the shift isn't given as a value."]}, "run_times": {"this_property": ["r²SCAN single point with electric field gradients (10 atoms, 1,960 k-points): 88 s on 4 vCPUs (Intel Xeon).", "r²SCAN single point with electric field gradients on a coarser k-mesh as a check (10 atoms, 968 k-points): 1.7 min on 4 vCPUs (Intel Xeon).", "r²SCAN single point (10 atoms, 432 k-points): 42 s on 4 vCPUs (AMD EPYC).", "Together these used 15 vCPU-minutes."]}}